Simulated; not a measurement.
{"formula": "SrIrF6", "space_group": "P-1", "property": "relaxed structure and formation energy", "method": {"name": "r²SCAN", "program": "Our DFT code, and our DFT code for spin–orbit coupling, in r²SCAN's locally collinear form", "known_error": "On oxides and halides in our tests, it missed measured formation enthalpies by 0.07 eV per atom and volumes by 1% on average. Its competing phases and elements may have used any of our builds. Put on one zero, their energies agreed within 0.13 meV per atom in nine of ten, but about one magnetic run in fifty ended in another state."}, "notes": ["A learned potential took the relaxation's first steps, and DFT finished it. No distortion of lower symmetry was looked for, except any that an order of spins or orbitals brings, so the crystal may be unstable against one.", "The values with spin–orbit coupling rest on a further run, with no atom moved and the spins started along c. All the others leave it out. In our tests on six compounds, our DFT code and VASP differed by 0.01 eV per atom on average in the coupling's effect on the formation energy.", "The hull is built from a list of measured and predicted phases of these elements, in the same method. Most of those were relaxed by a learned potential and then loosely by DFT, which in a few left the potential's cell as it was.", "In our tests the cohesive energies of 22 transition metals missed by 0.4 eV per atom on average, and a compound carries its elements' errors in proportion.", "A label such as F1 counts that element's sites, in the structure's order.", "The formation energy is relative to fcc Sr (ferromagnetic in r²SCAN, unlike the real metal; the moments lower that metal by about 8 meV per Sr atom), fcc Ir and F₂ molecules.", "The magnetic orders were compared without spin–orbit coupling, which is strong on Ir, and can change which is lowest.", "r²SCAN can choose the wrong magnetic order, or give one to a crystal that really has none."], "caution": "Some of these results are doubtful; see the notes after them.", "structure": {"cell": {"a": 4.599, "b": 4.791, "c": 4.821, "alpha": 97.49, "beta": 97.37, "gamma": 97.99}, "sites": [["Sr", "1a", 0, 0, 0], ["Ir", "1h", 0.5, 0.5, 0.5], ["F", "2i", 0.1553, 0.5602, 0.2567], ["F", "2i", 0.2589, 0.1587, 0.5621], ["F", "2i", 0.4436, 0.75, 0.8434]], "relaxed_in": "r²SCAN", "before_relaxation": {"source": "a guess, made by putting other elements into another crystal's structure, and relaxing or resizing it with learned potentials", "space_group": "R-3", "cell": {"a": 7.124, "c": 6.963}, "sites": [["Sr", "3a", 0, 0, 0], ["Ir", "3b", 0, 0, 0.5], ["F", "18f", 0.065, 0.2355, 0.6773]]}}, "values": {"formation_energy_eV_per_atom": -2.683, "energy_above_hull_meV_per_atom": 0, "cohesive_energy_eV_per_atom": 4.46, "band_gap_eV": 0.56, "gap_is_direct": false, "least_direct_gap_eV": 0.66, "density_g_per_cm3": 6.34, "volume_Å3_per_atom": 12.89, "magnetic_order": "ferromagnetic", "kind_of_order_is_decided_in_this_method": false, "net_moment_μB_per_formula_unit": 1.0, "formation_energy_with_spin_orbit_eV_per_atom": -2.719, "band_gap_with_spin_orbit_eV": 0.75, "dimensions_of_bonding": 3, "is_polar": false, "nearest_neighbours_Å": {"Ir–F": 1.92, "Sr–F": 2.64}, "neighbours": {"Sr": "12 F at 2.64 to 2.78 Å [SrF₁₂ cuboctahedron]", "Ir": "6 F (2 at 1.92, 2 at 1.93 and 2 at 1.98 Å) [IrF₆ octahedron, angles 82 to 98°]", "F1": "1 Ir at 1.93 Å and 2 Sr at 2.71 and 2.76 Å", "F2": "1 Ir at 1.92 Å and 2 Sr at 2.70 and 2.78 Å", "F3": "1 Ir at 1.98 Å and 2 Sr at 2.64 and 2.65 Å"}, "shortest_distances_of_other_pairs_Å": {"Sr–Ir": 3.52}, "lowest_mixture_of_other_formulas": [{"formula": "SrF2", "space_group": "Fm-3m", "share_of_atoms": 0.375, "formation_energy_eV_per_atom": -4.24, "structure_is_from": "the Materials Project"}, {"formula": "IrF3", "space_group": "R-3c", "share_of_atoms": 0.333, "formation_energy_eV_per_atom": -1.534, "structure_is_from": "the Materials Project"}, {"formula": "IrF6", "space_group": "Pnma", "share_of_atoms": 0.292, "formation_energy_eV_per_atom": -1.634, "structure_is_from": "the Materials Project"}], "energy_above_that_mixture_meV_per_atom": -105}, "notes_on_the_results": {"notes": ["Another state ties with parallel spins, which are shown by convention.", "The lowest orders that were compared lie within 1 meV per magnetic atom of each other, so in this method the crystal would order only below about 10 K, if at all, unless other pairs of spins couple more strongly.", "The crystal's relaxation began in space group R-3 with 8 atoms in the primitive cell, and didn't keep that symmetry.", "Through its 12 F, Sr shares faces with 2 Ir, edges with 6 Sr, and corners with 6 Ir. Through its 6 F, Ir shares faces with 2 Sr, and corners with 6 Sr.", "Another structure of this formula, one built by analogy with a form of SrRhF₆, in space group C2/m, lies 6 meV per atom above the crystal.", "The magnetic order is undecided, since the lowest states are too close to rank with confidence.", "The starting structure's symmetry leaves electrons in a partly filled degenerate level, so strains that split it were tried too, and led to this state.", "The band gap is indirect, from a point near k = (0, 0.33, 0.41) to the zone-boundary point k = (0.5, −0.5, 0). Both edges of the gap belong to the minority spin. The least direct gap within one spin lies at a point near k = (0.28, −0.36, 0.32). Here k is in the reciprocal axes of the conventional cell.", "Without a U, the gap in r²SCAN of a compound with moments on an open d shell can be several times too narrow.", "Spin–orbit coupling takes its largest spin moment from 0.52 to 0.09 μB.", "The two runs' gaps are 0.77 eV with the coupling and 0.58 eV without it, and the gap that is given adds that change to the ground state's own. The spins' common axis was held where it started, and another may be lower in energy.", "With spin–orbit coupling, Ir's spin density can point many ways within each atom, and r²SCAN has no unique form for that. The run with it takes the locally collinear form, which follows the spin's direction at each point. The gap and Ir's spin can depend strongly on that choice, and on the code. The projected form, which is our DFT code's default and takes only the spin along one axis, tends to give narrower gaps, and the multicollinear form wider ones. None is known to be the most accurate. We haven't tested this form's energies or densities of states against another code."]}, "run_times": {"relaxation_and_ground_state": ["The learned potential PET-MAD, first guess at the structure, which DFT may not use (8 atoms): 40 s on 4 vCPUs (Intel Xeon).", "Our DFT code, r²SCAN single point, 6 runs (8 atoms, spin-polarised): from 9 s (160 k-points, light settings) to 17 s (432 k-points, light settings) on 4 vCPUs (AMD EPYC), summing to 77 s.", "Our DFT code, r²SCAN single point, 3 runs (spin-polarised): from 12 s (32 atoms, 81 k-points, light settings) to 21 s (8 atoms, 1,024 k-points) on 16 vCPUs, summing to 47 s.", "Our DFT code, r²SCAN relaxation (8 atoms, 432 k-points, spin-polarised, 5 steps): 38 s on 16 vCPUs (AMD EPYC).", "Our DFT code, r²SCAN single point, 5 runs (8 atoms, light settings): from 6 s (275 k-points) to 17 s (160 k-points, spin-polarised) on 4 vCPUs (AMD EPYC), summing to 66 s.", "Our DFT code, r²SCAN single point, 11 runs (spin-polarised): from 6 s (16 atoms, 84 k-points, light settings) to 17 s (16 atoms, 216 k-points) on 16 vCPUs (AMD EPYC), summing to 2.0 min.", "Our DFT code, r²SCAN relaxation, 2 runs (spin-polarised): 20 s (16 atoms, 96 k-points, 11 steps) and 26 s (8 atoms, 200 k-points, 14 steps) on 16 vCPUs (AMD EPYC).", "Our DFT code, r²SCAN single point with band energies, 2 runs (8 atoms, 420 k-points, spin-polarised): 15 s (bands at 652 k-points) and 18 s (bands at 97 k-points) on 16 vCPUs (AMD EPYC).", "Our DFT code, r²SCAN single point with band energies (8 atoms, 128 k-points, bands at 19 k-points, spin-polarised): 30 s on 4 vCPUs (Intel Xeon).", "Our DFT code, r²SCAN+SOC single point with band energies (8 atoms, 128 k-points, bands at 19 k-points, with a search for the band edges over many further k-points): 6.0 min on 4 vCPUs (Intel Xeon).", "Together these used 1.9 vCPU-hours."]}}